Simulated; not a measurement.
{"formula": "Gd2GeO5", "space_group": "C2/c", "property": "altermagnetism and spin splitting", "method": {"name": "r²SCAN", "program": "dft", "known_error": "Its classing of a given order agreed with a second analysis for all 137 antiferromagnets in our tests, so it is as sure as the calculated order and structure."}, "notes": ["The remaining notes are on the crystal's structure and ground state.", "The gap in r²SCAN is typically 20 to 30% too narrow, by our tests.", "r²SCAN can choose the wrong magnetic order, or give one to a crystal that really has none."], "values": {"is_altermagnet": false, "largest_spin_moment_within_a_sphere_μB": 6.85, "best_other_order_less_best_altermagnet_meV_per_magnetic_atom": -0.9}, "structure": {"cell": {"a": 15.022, "b": 6.914, "c": 10.613, "beta": 121.88}, "sites": [["Gd", "8f", 0.0351, 0.2434, 0.4636], ["Gd", "8f", 0.1381, 0.1296, 0.8358], ["Ge", "8f", 0.1839, 0.4064, 0.3095], ["O", "8f", 0.0171, 0.0965, 0.8978], ["O", "8f", 0.0848, 0.4987, 0.6388], ["O", "8f", 0.1163, 0.2036, 0.3199], ["O", "8f", 0.198, 0.1513, 0.674], ["O", "8f", 0.203, 0.4299, 0.9473]], "relaxed_in": "r²SCAN", "starting_structure": "a calculated one from the Open Quantum Materials Database"}, "ground_state": {"method": "r²SCAN", "program": "dft", "energy_above_hull_meV_per_atom": 0, "magnetic_order": "antiferromagnetic"}, "notes_on_the_results": {"notes": ["In the calculated order, spins are opposed in all of the Gd1–Gd2 pairs at 3.49 Å and in all of the Gd2–Gd2 pairs at 3.54 Å. An element's sites are numbered as they come in the structure. The real crystal's pattern can be another.", "It isn't an altermagnet, since an inversion takes one spin's atoms to the other's, which makes the two spins' bands the same at every k-point. Of the orders that were searched, the best altermagnet lies 0.9 meV per Gd higher. That compares the best order of each sort on the structure and k-points of the search's rougher runs, and so leaves out what each gains by relaxing."]}}